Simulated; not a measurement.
{"formula": "V3Cr4Mn", "space_group": "P4/mmm", "property": "optical response and colour of a metal", "method": {"name": "r²SCAN", "program": "dft", "known_error": "In our tests on 21 metals, its reflectance near 633 nm missed the measured one by 4 percentage points in the median, but by 19 to 28 in copper, TiN and AuAl₂, and in an earlier test by 38 in VN."}, "notes": ["The spectrum is that of independent particles, without local fields or spin–orbit coupling. The free electrons' damping isn't calculated, but taken as 0.1 eV. The transitions between bands are smeared by 0.1 eV, and their lifetimes, which would smooth peaks and dips, are left out.", "A reflectance is a flat surface's at normal incidence, and the colour is that of its mirror reflection in daylight. They and ε are means over polarisations. The film is free-standing and has that mean ε, and the sunlight is AM1.5G. The sphere is far smaller than the wavelength, and a value for a range is a mean over photon energy.", "These are the figures of the magnetic order that is given, and can change much with that order. The plasma energy and colour can be far off if the moments are false.", "The lowest plasmon is taken as the first energy at which ε₁ rises through zero with an ε₂ under 2, or under 5 if that zero is sharp. The strongest peak of energy loss can lie far higher. Over 8 eV ε₁ often grazes zero, so the plasmon can be many eV wide, and another zero could have counted. Its energy hasn't been tested against measurement.", "The remaining notes are on the crystal's structure and ground state.", "r²SCAN puts the magnetic metals Cr, Fe and Co too low in energy beside many of their compounds, so one that has been made can seem unstable, most of all where that element is among its competing phases.", "r²SCAN can give a metal moments that are too large, or that the real one lacks, and can choose the wrong order."], "values": {"unscreened_plasma_energy_of_free_electrons_eV": 4.22, "least_unscreened_plasma_energy_over_polarisations_eV": 2.92, "polarisation_of_plasmon_and_onset": "across c", "lowest_plasmon_eV": 11.73, "interband_onset_eV": null, "reflectance_percent": {"450 nm": 56, "550 nm": 54, "633 nm": 53, "650 nm": 52}, "permittivity_at_633_nm": {"ε1": 17, "ε2": 26}, "interband_ε2": {"0.5 eV": 56, "0.75 eV": 33, "1 eV": 26, "1.25 eV": 18, "1.5 eV": 16, "2 eV": 26, "3 eV": 30, "5 eV": 9.9}, "colour_CIELAB": {"L*": 79, "a*": 0, "b*": -1, "C*": 1}, "sunlight_absorbed_by_an_opaque_piece_percent": 45, "daylight_through_a_10_nm_film_percent": 15, "width_of_hyperbolic_range_eV": 0.0, "absorption_of_a_small_sphere_in_water_um2_per_um3": {"400 to 700 nm": 7.4, "700 to 1350 nm": 5.3}, "mean_interband_ε2_from_800_to_2500_nm": 27}, "structure": {"cell": {"a": 2.96, "c": 11.823}, "sites": [["V", "1a", 0, 0, 0], ["V", "2g", 0, 0, 0.2469], ["Cr", "2h", 0.5, 0.5, 0.1252], ["Cr", "2h", 0.5, 0.5, 0.3736], ["Mn", "1b", 0, 0, 0.5]], "relaxed_in": "r²SCAN", "starting_structure": "a calculated one from the Alexandria database"}, "ground_state": {"method": "r²SCAN", "program": "dft", "energy_above_hull_meV_per_atom": 49, "magnetic_order": "ferrimagnetic"}, "notes_on_the_results": {"notes": ["The free electrons' plasma energy is 4.22 eV (4.7 across c and 2.9 along c). The plasmon is given for light polarised across c, where the crystal conducts best. That polarisation's ε₁ first rises through zero at 1.18 eV, but with an ε₂ of 17 that is too damped to count as a plasmon. The lowest zero that is sharp, or has little loss, is the plasmon at 11.73 eV.", "Up to 8 eV, the mean ε₂ of the transitions between bands has a local peak of 30 at 3.0 eV. For light polarised across c, the ε₂ of the transitions between bands is already over 1 at 0.3 eV, the lowest energy that is looked at, so no onset is given. A clear window, in which it stays under 1 just above the plasmon, is looked for only where the plasmon lies under 5 eV.", "Between 0.5 and 5 eV, a small sphere of it in water absorbs with its most prominent peak at 1.26 eV, where its cross-section for each volume is 6.4 μm² per μm³ and ε is 3.6 + 16i for the polarisation that absorbs most. By 5 eV that cross-section has risen further, to 36. The sphere's plasmon needs ε₁ near −3.5 and a small ε₂.", "From 0.80 eV to 0.87 eV, ε₁ is negative for one polarisation and positive for another. But to count as hyperbolic it has to be larger in size than ε₂ in both, and no such range is 0.05 eV wide. Within that stretch it comes nearest at 0.84 eV, where ε is −17 + 31i across c and 0.78 + 42i along c."]}, "run_times": {"this_property": ["r²SCAN single point with independent-particle optics (8 atoms, 1,152 k-points, 131 bands, k·p interpolation between the k-points, spin-polarised): 3.6 min on 4 vCPUs (AMD EPYC)."]}}